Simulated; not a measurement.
{"formula": "CsAgCoCl4", "space_group": "P2_1/m", "property": "altermagnetism and spin splitting", "method": {"name": "r²SCAN+U+rVV10 (U = 2.3 eV on Co)", "program": "dft", "known_error": "Its classing of a given order agreed with a second analysis for all 137 antiferromagnets in our tests, so it is as sure as the calculated order and structure."}, "notes": ["These values belong to the calculated collinear order, which may well not be the real one, and another order would have others.", "In the calculated order, spins are opposed in half of the Co–Co pairs at 5.61 Å and in half at 5.96 Å. The real crystal's pattern can be another.", "The remaining notes are on the crystal's structure and ground state.", "In our tests on five chlorides and bromides, the gap in r²SCAN with a U was up to 1.5 eV too narrow.", "r²SCAN+U+rVV10 can choose the wrong magnetic order, or give one to a crystal that really has none."], "structure": {"cell": {"a": 5.992, "b": 7.109, "c": 9.255, "beta": 106.09}, "sites": [["Cs", "2e", 0.2335, 0.25, 0.4076], ["Ag", "2e", 0.6325, 0.25, 0.9831], ["Co", "2e", 0.1389, 0.25, 0.8069], ["Cl", "2e", 0.0727, 0.25, 0.0345], ["Cl", "2e", 0.8139, 0.25, 0.6121], ["Cl", "4f", 0.3665, -0.0012, 0.784]], "relaxed_in": "r²SCAN+U+rVV10 (U = 2.3 eV on Co)", "starting_structure": "a calculated one from the Alexandria database"}, "values": {"is_altermagnet": false, "largest_spin_moment_within_a_sphere_μB": 2.55}, "ground_state": {"method": "r²SCAN+U+rVV10", "program": "dft", "energy_above_hull_meV_per_atom": 42, "magnetic_order": "antiferromagnetic"}, "notes_on_the_results": {"notes": ["It isn't an altermagnet, since a translation takes one spin's atoms to the other's, which makes the two spins' bands the same at every k-point. None of the orders that were searched is one."]}}